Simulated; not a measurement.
{"material": "amorphous Zn₇₇In₁₃Si₁₀ oxide", "nominal_atomic_percent": {"In": 6.0, "O": 53.81, "Si": 4.62, "Zn": 35.57}, "how_its_cells_were_made": "The learned potential PET-MAD-S 1.6 cooled 6 melts of about 100 atoms (starting temperature 2500 to 2800 K) at 54 to 180 K/ps, with its pressure corrected to DFT's, to 45% of their starting temperature, and then to 300 K in a few ps. VASP, in r²SCAN+rVV10 without spin, then relaxed each glass's atoms and volume at 0 K. Springs kept the hot anions from pairing. So fast a quench leaves more disorder than a real glass has, and the composition may really crystallise or unmix.", "cell": "Number 3 of 6. One cell's values scatter about the glass's.", "atoms_in_the_cell": {"In": 6, "O": 55, "Si": 5, "Zn": 36}, "structure": {"method": "A learned potential's quench, last relaxed in r²SCAN+rVV10 by our DFT code.", "cubic_cell_side_angstrom": 10.703, "positions_angstrom": {"In": [[7.5, 8.98, 7.17], [10.3, 6.96, 2.36], [2.71, 7.33, 4.19], [4.81, 6.9, 6.78], [6.91, 0.71, 0.63], [8.19, 8.59, 10.23]], "O": [[8.69, 10.25, 0.97], [8.71, 9.97, 8.59], [8.53, 7.31, 1.22], [5.18, 0.56, 5.48], [5.5, 2.04, 10.65], [1.63, 1.52, 6.45], [6.98, 3.18, 5.31], [4.12, 7.72, 8.8], [0.88, 0.03, 1.14], [3.28, 10.08, 0.17], [10.08, 0.79, 4.29], [10.55, 9.93, 6.27], [8.75, 4.19, 8.34], [9.29, 5.09, 5.65], [2.51, 7.06, 6.5], [6.25, 2.56, 7.85], [0.11, 1.72, 9.38], [4.26, 0.8, 2.74], [5.78, 6.48, 1.9], [5.02, 3.51, 2.92], [6.2, 9.43, 0.18], [7.96, 10.6, 5.77], [9.84, 8.86, 3.25], [5.62, 8.81, 6.26], [6.36, 9.03, 3.11], [2.5, 2.86, 1.11], [3.69, 5.33, 0.2], [9.7, 7.37, 9.09], [10.01, 2.41, 1.83], [3.19, 9.84, 6.62], [2.94, 2.06, 9.21], [0.62, 6.94, 4.28], [8.85, 7.65, 6.22], [0.92, 7.41, 0.71], [6.69, 5.2, 9.95], [7.06, 1.34, 2.73], [4.59, 6.64, 4.73], [8.03, 4.18, 2.03], [1.98, 9.57, 3.91], [2.58, 5.56, 2.83], [4.34, 5.1, 7.76], [9.99, 4.62, 0.25], [1.31, 9.64, 8.8], [7.92, 6.59, 4.01], [10.55, 4.79, 2.77], [9.42, 1.74, 6.74], [2.01, 2.55, 4.08], [6.89, 5.92, 6.51], [3.49, 8.1, 2.21], [1.29, 4.87, 9.05], [5.24, 10.61, 8.11], [8.22, 1.88, 10.18], [3.8, 3.0, 5.87], [6.99, 7.7, 8.72], [1.39, 4.2, 6.1]], "Si": [[9.52, 0.44, 5.77], [8.18, 6.27, 5.56], [2.18, 2.85, 5.68], [4.75, 10.17, 6.61], [9.6, 3.97, 1.68]], "Zn": [[1.56, 0.97, 8.31], [8.88, 1.37, 2.98], [10.4, 3.63, 9.19], [8.12, 8.97, 2.45], [4.78, 1.75, 8.83], [2.5, 8.42, 7.87], [10.35, 8.93, 8.14], [10.02, 1.02, 0.37], [1.81, 10.59, 5.47], [2.35, 1.13, 0.23], [6.12, 7.14, 3.76], [4.92, 5.94, 9.55], [10.27, 8.34, 5.08], [6.76, 1.48, 6.28], [7.96, 6.0, 8.54], [0.42, 10.27, 2.93], [7.16, 3.37, 9.5], [2.32, 5.33, 7.44], [9.03, 1.19, 8.59], [1.77, 3.81, 2.62], [8.53, 3.55, 6.53], [3.17, 10.01, 2.27], [4.42, 5.19, 2.25], [4.68, 9.38, 9.64], [4.09, 2.2, 4.1], [0.18, 6.2, 9.99], [2.67, 6.66, 1.12], [1.5, 9.19, 0.03], [5.86, 0.05, 3.67], [5.3, 8.34, 1.51], [7.31, 5.74, 1.02], [0.29, 5.11, 4.82], [5.44, 3.91, 6.62], [2.64, 3.87, 10.1], [6.88, 3.36, 3.39], [4.41, 2.38, 1.43]]}}, "density": {"method": "The volume that VASP's r²SCAN+rVV10 gave after the learned potential's quench.", "known_error": "It was 4% from the measured density (root mean square) in 45 oxide glasses and dense films.", "g_per_cm3": 5.5}, "thermal_conductivity": {"method": "Calculated by the harmonic theory of Allen and Feldman, in r²SCAN+rVV10 without spin, by our plane-wave PAW DFT code. That relaxed the cell's atoms again at its volume, to 0.003 eV/Å, and found its force constants by perturbation theory, at 500 eV and Γ. They were interpolated to 4×4×4 wavevectors, with the long-ranged forces of the Born charges. A mode's diffusivity sums its couplings to the others by the heat flux, and we gave that sum's delta function a Gaussian's standard deviation of 1 meV, which is four spacings of the lower half of the modes. The modes have Bose–Einstein statistics, and the structure is frozen at every temperature. Anharmonicity, the long free paths of sound waves, any electrons' heat and a film's interfaces are left out.", "known_error": "It usually reads low, and it failed its check on films. For about 55 bulk oxide glasses at room temperature, it gave a median 0.8 of the measured value, and 0.65 to 1.1 for eight in ten. About a quarter of those were measured as diffusivities, which we multiplied by our own heat capacities. For 19 oxide and nitride films the median was 0.8 too, but that range was 0.5 to 1.6, and it predicted the changes between one laboratory's films no better than assuming none. In–Zn and In–Ga–Zn oxides read 0.45 to 0.75, and no oxide of Hf or Zr could be checked. Other temperatures are nearly unchecked, and the cold values can be much lower still, as Si₃N₄'s was at 100 K.", "at_300_k_w_per_m_k": 0.738, "along_x_y_and_z_at_300_k_w_per_m_k": [0.702, 0.782, 0.73], "by_temperature_w_per_m_k": {"100 K": 0.454, "150 K": 0.572, "200 K": 0.649, "250 K": 0.702, "300 K": 0.738, "400 K": 0.781, "500 K": 0.804, "600 K": 0.818}}, "dielectric_response": {"method": "Perturbation theory in r²SCAN+rVV10 by our DFT code, on a shifted 2×2×2 mesh, with the ions' part from the harmonic modes at Γ. One soft mode can dominate that part in a cell.", "known_error": "These weren't themselves checked against measurements. In 356 oxide cells both constants were a median 2% above those of a method in VASP, whose static constant erred by about 25% against measured oxides. That one was 1.6 to 1.8 times too high for five of nine films with much La or Zr, and only 0.4 to 0.6 of the four highest measured constants, those of Nb₂O₅, SrTa₂O₆, LaLuO₃ and a bismuth borate.", "electronic_dielectric_constant": 4.0, "static_dielectric_constant": 12.3, "mean_born_charges_e": {"In": 3.15, "O": -2.0, "Si": 3.16, "Zn": 2.1}}, "notes_on_the_results": {"remarks": ["1 of the 6 melts showed Bragg peaks at first, and ended amorphous only when cooled again, faster."]}, "run_times": ["r²SCAN+rVV10 relaxation, perturbation theory with a field and Allen–Feldman sums in our DFT code (102 atoms): 560 s on 16 vCPUs (AMD EPYC)."]}